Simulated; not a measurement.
{"formula": "Ti6TaMo2", "space_group": "C2/m", "property": "Bader charges", "method": {"name": "r²SCAN, with Bader's analysis of the density", "program": "our DFT code", "known_error": "In our tests on over 100 crystals, our DFT code's and VASP's mean charges of an element differed by 0.01 e in the median, and by about 0.3 e at most, in perchlorates, where our DFT code's match a calculation with all the electrons."}, "notes": ["Sites are numbered by element in the order of the structure's list, and are given only where an element's atoms differ by 0.05 e or more.", "A Bader charge is not an oxidation state: in a salt it's usually smaller, and in an alloy it also counts how the atoms share the space.", "Our own script averages the atoms' charges, and gives any maximum of the density on a bond between two like atoms of a non-metal or metalloid to those atoms.", "Electrons between the atoms, as in an electride, count as an atom's unless the density has a maximum there.", "The values leave out spin–orbit coupling."], "values": {"mean_charges_e": {"Ti": 0.62, "Ta": -0.29, "Mo": -1.72}, "charges_of_unlike_sites_e": {"Ti1": 0.59, "Ti2": 0.47, "Ti3": 0.8}, "mean_basin_volumes_Å3": {"Ti": 13.9, "Ta": 20.6, "Mo": 23.5}}, "structure": {"cell": {"a": 10.25, "b": 3.214, "c": 9.623, "beta": 107.46}, "sites": [["Ti", "4i", 0.0126, 0, 0.3353], ["Ti", "4i", 0.3153, 0, 0.4226], ["Ti", "4i", 0.3197, 0, 0.1211], ["Ta", "2a", 0, 0, 0], ["Mo", "4i", 0.3433, 0, 0.7827]], "relaxed_in": "r²SCAN", "starting_structure": "a calculated one from the Alexandria database"}, "ground_state": {"method": "r²SCAN", "program": "our DFT code", "energy_above_hull_meV_per_atom": 22, "magnetic_order": "none"}, "run_times": {"this_property": ["Our DFT code, r²SCAN single point with Bader charges (9 atoms, 576 k-points): 18 s on 16 vCPUs (AMD EPYC)."]}}